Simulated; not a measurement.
{"formula": "Ca4RhPd3", "space_group": "P4/mmm", "property": "orbital make-up of the electronic states", "method": {"name": "r²SCAN, with Löwdin's projections of the states", "program": "our DFT code", "known_error": "In our tests on 61 crystals, our DFT code and VASP agreed within 0.05 eV on a centre and 1 point on a share nine times in ten, but another choice of orbitals often changes a share by 10 to 60% of itself, and typically moves a centre by 0.1 eV, or by 0.3 for an early metal's d and 0.7 for a metal's p."}, "notes": ["Our DFT code projects the states on free atoms' orbitals, made orthogonal by Löwdin's method, and our own script averages over energy, so counts and shares are approximate.", "A shell's centre is the mean energy of the middle 80% of its filled states, over all its element's atoms, and its marks are the means around their 10% and 90% points. Its count includes its share of the bonds, so a formally empty shell has one too.", "Energies are from the Fermi level, and states are counted down to −12 eV. A shell may have gaps between its marks, so its centre is a mean and needn't be a level. Weight in a distant band can pull a mark far out, and the centre too.", "Densities of states are of both spins, and are converged to about 5%, except beside narrow peaks and in dips. Those at the Fermi level are averaged over about 0.1 eV, so beside a steep edge they take in its tail.", "The rest of the states lies in shells that aren't named, such as most elements' outer s, or in no orbital, as between the atoms. Most metals' empty p shells aren't projected on, so their neighbours' counts and shares take in part of that weight.", "The empty d shell of Ca is projected on for the shares, and not for the counts.", "The d shell of Ca is wide enough to take in part of the neighbours' states, so its weight at the Fermi level can be too high."], "values": {"filled_shells": {"Rh 4d": {"electrons_per_atom": 9.0, "centre_eV": -1.52, "lower_mark_eV": -2.6, "upper_mark_eV": -1.1}, "Pd 4d": {"electrons_per_atom": 9.7, "centre_eV": -2.69, "lower_mark_eV": -3.3, "upper_mark_eV": -1.9}}, "states_at_the_fermi_level_per_eV_per_atom": 0.39, "mean_states_per_eV_per_atom_in_ranges_from_the_fermi_level": {"−1.5 to 0 eV": 0.84, "−0.3 to 0 eV": 0.42, "0 to 0.3 eV": 0.33, "0 to 1.5 eV": 0.42}, "shares_at_the_fermi_level_percent": {"Ca 3d": 33, "Pd 4d": 16, "Rh 4d": 12, "the rest": 39}, "states_at_the_fermi_level_per_eV_per_atom_of_its_element": {"Ca 3d": 0.26, "Rh 4d": 0.37, "Pd 4d": 0.16}}, "structure": {"cell": {"a": 4.92, "c": 6.919}, "sites": [["Ca", "4i", 0, 0.5, 0.247], ["Rh", "1a", 0, 0, 0], ["Pd", "1b", 0, 0, 0.5], ["Pd", "1c", 0.5, 0.5, 0], ["Pd", "1d", 0.5, 0.5, 0.5]], "relaxed_in": "r²SCAN", "starting_structure": "a calculated one from the Alexandria database"}, "ground_state": {"method": "r²SCAN", "program": "our DFT code", "energy_above_hull_meV_per_atom": 46, "magnetic_order": "none"}, "notes_on_the_results": {"notes": ["Within 1.5 eV of the Fermi level the density of states, per eV and atom and averaged over about 0.1 eV, is highest (3.06) at −1.40 eV. It stays above half of that from −1.63 to −1.27 eV, which reaches beyond those 1.5 eV. Within 1.5 eV of the Fermi level it is lowest (0.31) at +0.30 eV."]}, "run_times": {"this_property": ["Our DFT code, r²SCAN single point with density of states, 2 runs (8 atoms, 245 k-points, 1,960-point k-mesh for the density of states): 14 to 15 s each on 16 vCPUs (AMD EPYC).", "Of these, the runs added for the analysis of the shells (methods run: r²SCAN) used 4.0 vCPU-minutes.", "Of these, the runs added for the analysis of the Fermi level (methods run: r²SCAN) used 3.7 vCPU-minutes.", "A calculation may also rest on runs that weren't added for it."]}}